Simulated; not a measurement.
{"formula": "CsV2OS2", "space_group": "P4/mmm", "property": "relaxed structure and formation energy", "method": {"name": "r²SCAN", "program": "dft", "known_error": "On magnetic metals in our tests, it missed measured formation enthalpies by 0.08 eV per atom and volumes by 2% on average. Its competing phases and elements may have used any of our builds. Put on one zero, their energies agreed within 0.13 meV per atom in nine of ten, but about one magnetic run in fifty ended in another state."}, "notes": ["A learned potential took the relaxation's first steps, and DFT finished it. No distortion of lower symmetry was looked for, except any that an order of spins or orbitals brings, so the crystal may be unstable against one.", "The hull is built from a list of measured and predicted phases of these elements, in the same method. Most of those were relaxed by a learned potential and then loosely by DFT, which in a few left the potential's cell as it was.", "In our tests the cohesive energies of 22 transition metals missed by 0.4 eV per atom on average, and a compound carries its elements' errors in proportion.", "The states at the Fermi level are averaged over about 0.1 eV.", "The formation energy is relative to bcc Cs, bcc V, O₂ molecules and orthorhombic S₈.", "Our list of phases has no other structure of this formula, so none was compared.", "Without a U, r²SCAN can turn an insulating sulfide or selenide with moments into a metal, as r²SCAN did GaV₄S₈ in our tests, though most such metals had no gap in HSE06 either.", "r²SCAN can give a metal moments that are too large, or that the real one lacks, and can choose the wrong order.", "r²SCAN's large moments on V made several metals' volumes over 5% too large in our tests."], "values": {"formation_energy_eV_per_atom": -1.785, "energy_above_hull_meV_per_atom": 0, "cohesive_energy_eV_per_atom": 4.91, "band_gap_eV": 0.0, "states_at_fermi_level_per_eV_per_atom": 0.22, "unenhanced_sommerfeld_coefficient_mJ_per_K2_per_mol_of_atoms": 0.53, "density_g_per_cm3": 4.38, "volume_Å3_per_atom": 19.89, "magnetic_order": "antiferromagnetic", "kind_of_order_is_decided_in_this_method": true, "net_moment_μB_per_formula_unit": 0.0, "dimensions_of_bonding": 3, "is_polar": false, "nearest_neighbours_Å": {"V–O": 1.98, "V–S": 2.54, "Cs–S": 3.57}, "neighbours": {"Cs": "8 S at 3.57 Å and 2 O at 3.79 Å", "V": "2 O at 1.98 Å (180° apart), 4 S at 2.54 Å and 4 V at 2.81 Å [VO₂S₄ octahedron, angles 77 to 103°]", "O": "4 V at 1.98 Å and 2 Cs at 3.79 Å", "S": "4 V at 2.54 Å and 4 Cs at 3.57 Å"}, "shortest_distances_of_other_pairs_Å": {"Cs–Cs": 3.97}, "lowest_mixture_of_other_formulas": [{"formula": "Cs5V2S6", "space_group": "C2/c", "share_of_atoms": 0.421, "formation_energy_eV_per_atom": -1.393, "structure_is_by_analogy": true}, {"formula": "VS", "space_group": "P6_3/mmc", "share_of_atoms": 0.278, "formation_energy_eV_per_atom": -1.319, "structure_is_from": "the Materials Project"}, {"formula": "V5O6", "space_group": "C2/m", "share_of_atoms": 0.153, "formation_energy_eV_per_atom": -2.462, "structure_is_from": "our own calculations"}, {"formula": "CsV13O18", "space_group": "R3", "share_of_atoms": 0.148, "formation_energy_eV_per_atom": -2.535, "structure_is_by_analogy": true}], "energy_above_that_mixture_meV_per_atom": -80}, "structure": {"cell": {"a": 3.968, "c": 7.579}, "sites": [["Cs", "1a", 0, 0, 0], ["V", "2e", 0, 0.5, 0.5], ["O", "1b", 0, 0, 0.5], ["S", "2h", 0.5, 0.5, 0.2911]], "relaxed_in": "r²SCAN", "before_relaxation": {"source": "a calculated one from the Materials Project", "space_group": "P4/mmm", "cell": {"a": 4.102, "c": 7.591}, "sites": [["Cs", "1a", 0, 0, 0], ["V", "2e", 0, 0.5, 0.5], ["O", "1b", 0, 0, 0.5], ["S", "2h", 0.5, 0.5, 0.2882]]}}, "notes_on_the_results": {"notes": ["Through its 2 O and 4 S, V shares faces with 4 V, edges with 2 V, and corners with 2 V (V–O–V 180°). That count leaves out Cs.", "The relaxed crystal is itself among the listed phases, one from the Materials Project, and the Materials Project or the COD lists a sample in its space group.", "Its electrons could fill whole bands, but these overlap the next by at least 0.80 eV."]}, "run_times": {"relaxation_and_ground_state": ["r²SCAN single point, 10 runs: from 8 s (6 atoms, 400 k-points, spin-polarised, light settings) to 24 s (6 atoms, 720 k-points, spin-polarised) on 4 vCPUs (AMD EPYC), summing to 2.0 min.", "r²SCAN single point, 5 runs (spin-polarised): from 5 s (12 atoms, 200 k-points, light settings) to 13 s (24 atoms, 96 k-points, light settings) on 16 vCPUs (AMD EPYC), summing to 46 s.", "r²SCAN relaxation, 3 runs (spin-polarised): from 8 s (6 atoms, 294 k-points, 5 steps) to 12 s (12 atoms, 243 k-points, 6 steps) on 16 vCPUs (AMD EPYC), summing to 32 s.", "r²SCAN single point with band energies (12 atoms, 392 k-points, bands at 111 k-points, spin-polarised): 19 s on 16 vCPUs (AMD EPYC).", "Together these used 34 vCPU-minutes."]}}